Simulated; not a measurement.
{"formula": "LaAlGeO5", "space_group": "C2/c", "property": "band gap", "method": {"name": "HSE06, without phonons or spin–orbit coupling, but for the values that name the coupling", "program": "dft"}, "notes": ["HSE06's band edges were sought on its k-mesh, at points where the ground state's bands lie at or near their edges, and where its own levels pointed to a narrower gap. So a place that symmetry doesn't fix is usually taken from those bands, and is only rough.", "Coordinates of k are in the reciprocal axes of the conventional cell."], "structure": {"cell": {"a": 6.677, "b": 8.913, "c": 6.894, "beta": 110.81}, "sites": [["La", "4e", 0, 0.3269, 0.25], ["Al", "4a", 0, 0, 0], ["Ge", "4e", 0, 0.6869, 0.25], ["O", "4e", 0, 0.0649, 0.25], ["O", "8f", 0.1052, 0.1992, 0.602], ["O", "8f", 0.1866, 0.4305, 0.9308]], "relaxed_in": "r²SCAN", "starting_structure": "a calculated one from the Alexandria database"}, "values": {"band_gap_eV": 5.49, "gap_type": "indirect, but nearly direct", "valence_top_at": "near k = (0.25, 0.04, −0.15)", "conduction_bottom_at": "Γ", "least_direct_gap_eV": 5.5, "least_direct_gap_at": "Γ", "band_gap_with_spin_orbit_eV": 5.49}, "ground_state": {"method": "r²SCAN", "program": "dft", "energy_above_hull_meV_per_atom": 28, "band_gap_eV": 4.42, "magnetic_order": "none"}, "notes_on_the_results": {"notes": ["At their nearest, the two edges' k-points lie 0.24 Å⁻¹ apart.", "Spin–orbit coupling doesn't change the gap in r²SCAN on this structure, and so is taken not to change HSE06's."], "on_the_method": {"known_error": "In our tests on crystals other than halides to which it gave 4 to 6 eV, HSE06 missed 14 measured band gaps by 0.4 eV on average, nearly always too narrow, and 28 edges of absorption by as much, either way."}}, "run_times": {"this_property": ["HSE06 single point with band energies (16 atoms, 30 k-points, bands at 5 k-points): 15 s on 16 vCPUs (AMD EPYC).", "r²SCAN+SOC single point with band energies (16 atoms, 48 k-points, with a search for the band edges over many further k-points): 16 s on 16 vCPUs (AMD EPYC).", "Together these used 8.3 vCPU-minutes.", "Of these, the runs added for a study of the band edges with spin–orbit coupling (methods run: r²SCAN+SOC) used 4.3 vCPU-minutes.", "A calculation may also rest on runs that weren't added for it."]}}